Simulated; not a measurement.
{"formula": "ZrTiMoO6", "space_group": "Pc", "property": "effective masses", "method": {"name": "r²SCAN+U without spin–orbit coupling or phonons, as the bare bands' conductivity masses, averaged over each edge's carriers at 300 K", "program": "The DFT code and BoltzTraP2 26.3.1", "known_error": "We have no test on magnets, whose masses depend strongly on the functional and the U."}, "notes": ["A carrier's mass is the harmonic mean over directions.", "The distance to the next band is the least at one k-point, among the states within 0.1 eV of the edge.", "A density-of-states mass is that of one band with both spins which would hold as many carriers.", "The moments are held in their order, which a real crystal may have lost at 300 K. Another order, even of nearly the same energy, can halve or double a heavy mass.", "These masses can depend strongly on the U, and with the same U two codes differed by a quarter in one of our tests. Real carriers in such a crystal may hop as small polarons, which are left out.", "Coordinates of k are in the reciprocal axes of the conventional cell.", "The remaining notes are on the crystal's structure and ground state.", "The gap in r²SCAN+U may be too narrow, but a U on Mo or W can also open a gap in a crystal that is really a metal.", "r²SCAN+U can choose the wrong magnetic order, or give one to a crystal that really has none.", "With a U, an order of the d orbitals can distort a crystal far more than it really does."], "structure": {"cell": {"a": 4.721, "b": 4.727, "c": 10.459, "beta": 116.15}, "sites": [["Zr", "2a", 0, 0.2488, 0], ["Ti", "2a", 0.3245, 0.2521, 0.3345], ["Mo", "2a", 0.6658, 0.2478, 0.6679], ["O", "2a", 0.0399, 0.0386, 0.8341], ["O", "2a", 0.3046, 0.4444, 0.4929], ["O", "2a", 0.3718, 0.0534, 0.1754], ["O", "2a", 0.6278, 0.4473, 0.8291], ["O", "2a", 0.6852, 0.069, 0.4979], ["O", "2a", 0.979, 0.447, 0.1764]], "relaxed_in": "r²SCAN+U (U = 1.4 eV on Ti and 2.7 eV on Mo)", "starting_structure": "a calculated one from the Alexandria database"}, "values": {"electron_mass_mₑ": 1.1, "electron_masses_by_direction_mₑ": {"at 8° from [10−1]": 0.55, "along b": 1.9, "at 27° from the normal to the bc plane": 3.4}, "electron_density_of_states_mass_mₑ": 0.89, "effective_density_of_conduction_states_at_300_K_per_cm3": 2.1e+19, "conduction_bottom_at": "zone-boundary point k = (0.5, 0, 0)", "distance_to_the_next_conduction_band_of_its_spin_eV": 0.41, "distance_to_the_conduction_bottom_of_the_other_spin_eV": 0.72, "hole_mass_mₑ": 2.4, "hole_masses_by_direction_mₑ": {"at 18° from the normal to the bc plane": 1.2, "along b": 4.2, "at 18° from c": 5.5}, "hole_density_of_states_mass_mₑ": 1.7, "effective_density_of_valence_states_at_300_K_per_cm3": 5.3e+19, "valence_top_at": "zone-boundary point k = (0.5, 0, 0)", "distance_to_the_next_valence_band_of_its_spin_eV": 0.23, "distance_to_the_valence_top_of_the_other_spin_eV": 1.16}, "ground_state": {"method": "r²SCAN+U", "program": "dft", "energy_above_hull_meV_per_atom": 61, "magnetic_order": "ferromagnetic", "kind_of_order_is_decided_in_this_method": false}, "notes_on_the_results": {"notes": ["The remaining notes are on the crystal's structure and ground state.", "The crystal's relaxation began in space group P4_2nm with 18 atoms in the primitive cell, and didn't keep that symmetry.", "The gap depends on the magnetic order: on the k-points of the final runs in r²SCAN+U, an order with opposed spins at +1.4 meV per Mo has a gap about 0.4 eV wider than the given order's."]}, "run_times": {"this_property": ["r²SCAN+U single point with band energies, 5 runs (18 atoms, 180 k-points, spin-polarised): from 34 s (bands at 84 k-points) to 59 s (bands at 320 k-points) on 16 vCPUs (AMD EPYC), summing to 4.2 min.", "BoltzTraP2, band interpolation and Boltzmann transport (18 atoms, 6 bands, 584 irreducible k-points): 9 s on 4 vCPUs (AMD EPYC).", "Together these used 67 vCPU-minutes."]}}